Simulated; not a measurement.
{"formula": "FeV(PO4)2F2", "space_group": "P-1", "property": "Bader charges", "method": {"name": "r²SCAN+U (U = 2.5 eV on Fe and 1 eV on V), with Bader's analysis of the density", "program": "our DFT code", "known_error": "In our tests on over 100 crystals, our DFT code's and VASP's mean charges of an element differed by 0.01 e in the median, and by about 0.3 e at most, in perchlorates, where our DFT code's match a calculation with all the electrons."}, "notes": ["Sites are numbered by element in the order of the structure's list, and are given only where an element's atoms differ by 0.05 e or more.", "A Bader charge is not an oxidation state: in a salt it's usually smaller, and in an alloy it also counts how the atoms share the space.", "Our own script averages the atoms' charges, and gives any maximum of the density on a bond between two like atoms of a non-metal or metalloid to those atoms.", "The remaining notes are on the crystal's structure and ground state.", "In our tests on oxides, the gap in r²SCAN with a U missed measured ones by 0.5 eV on average, and was about as often too wide as too narrow.", "r²SCAN+U can choose the wrong magnetic order, or give one to a crystal that really has none."], "caution": "The crystal's structure or ground state is in some doubt; see the notes after the results.", "values": {"mean_charges_e": {"Fe": 2.11, "V": 2.53, "P": 3.9, "O": -1.39, "F": -0.66}, "charges_of_unlike_sites_e": {"O1": -1.46, "O2": -1.46, "O3": -1.32, "O4": -1.31}, "mean_basin_volumes_Å3": {"Fe": 7.5, "V": 6.0, "P": 2.8, "O": 15.1, "F": 13.4}}, "structure": {"cell": {"a": 5.028, "b": 5.189, "c": 7.253, "alpha": 109.95, "beta": 107.28, "gamma": 93.64}, "sites": [["Fe", "1a", 0, 0, 0], ["V", "1h", 0.5, 0.5, 0.5], ["P", "2i", 0.0827, 0.3745, 0.746], ["O", "2i", 0.1458, 0.1431, 0.824], ["O", "2i", 0.1624, 0.664, 0.9136], ["O", "2i", 0.2389, 0.6834, 0.3847], ["O", "2i", 0.2453, 0.3637, 0.5914], ["F", "2i", 0.3639, 0.1929, 0.2497]], "relaxed_in": "r²SCAN+U (U = 2.5 eV on Fe and 1 eV on V)", "starting_structure": "a calculated one from the Materials Project"}, "ground_state": {"method": "r²SCAN+U", "program": "our DFT code", "energy_above_hull_meV_per_atom": 46, "magnetic_order": "antiferromagnetic"}, "notes_on_the_results": {"notes": ["The remaining notes are on the crystal's structure and ground state.", "Started from a learned potential's guess instead, DFT relaxes the crystal into another form, with space group P-1 and 11.62 Å³ per atom, which is 5 meV per atom lower."]}, "run_times": {"this_property": ["Our DFT code, r²SCAN+U single point with Bader charges (28 atoms, 140 k-points, spin-polarised): 60 s on 16 vCPUs (AMD EPYC)."]}}